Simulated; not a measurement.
{"formula": "Ce5Tl3", "space_group": "I4/mcm", "property": "magnetic ground state among collinear orders", "method": {"name": "r²SCAN", "program": "dft", "known_error": "On compounds of Ce, Yb and the actinides in our tests, it told rightly whether a magnet has a net moment or is an antiferromagnet in 29 of 41, and gave moments to 30 of 43 that have no magnetic order."}, "notes": ["The moments are spins alone, and a site's is that within a sphere whose radius is about 0.4 of its atom's shortest bond.", "A label such as Ce1 counts that element's sites, in the structure's order.", "The values with spin–orbit coupling rest on a further run, with no atom moved and the spins started along c. All the others leave it out. A small change in Ce's spin doesn't show that the coupling matters little.", "The polarisation is averaged over about 0.1 eV.", "r²SCAN leaves the 4f electron of trivalent Ce at the Fermi level, which can make an insulator a metal. A partly filled 4f shell has several states in r²SCAN, and a calculation can end in one that is up to 0.1 eV per atom above the lowest.", "r²SCAN can give a metal moments that are too large, or that the real one lacks, and can choose the wrong order.", "The moment on Ce is the spin alone, without the orbital moment, which opposes the spin and is usually larger."], "caution": "Some of these results are doubtful; see the notes after them.", "structure": {"cell": {"a": 12.742, "c": 6.167}, "sites": [["Ce", "4b", 0, 0.5, 0.25], ["Ce", "16k", 0.0866, 0.222, 0], ["Tl", "4a", 0, 0, 0.25], ["Tl", "8h", 0.1598, 0.6598, 0]], "relaxed_in": "r²SCAN", "starting_structure": "a calculated one from the Open Quantum Materials Database"}, "values": {"magnetic_order": "ferromagnetic", "kind_of_order_is_decided_in_this_method": true, "net_moment_μB_per_formula_unit": 6.67, "magnetisation_T": 0.31, "site_moments_μB": {"Ce1": 1.19, "Ce2": 1.15, "Tl1": -0.05, "Tl2": -0.09}, "with_spin_orbit": {"sizes_of_spin_moments_μB": {"Ce": 1.17}, "net_spin_moment_μB_per_formula_unit": 6.87}, "without_it_on_the_same_k_points": {"sizes_of_spin_moments_μB": {"Ce": 1.17}, "net_spin_moment_μB_per_formula_unit": 6.79}, "list_of_orders": [{"order": "parallel spins", "energy_meV_per_magnetic_atom": -104}, {"order": "spins opposed in none of the Ce1–Ce1 pairs at 3.07 Å, half of the Ce2–Ce2 pairs at 3.43 Å, none at 3.79 Å and 1/4 of the Ce1–Ce2 pairs at 4.02 Å", "energy_meV_per_magnetic_atom": -99}, {"order": "spins opposed in none of the Ce1–Ce1 pairs at 3.07 Å, half of the Ce2–Ce2 pairs at 3.43 Å, half at 3.79 Å and 1/4 of the Ce1–Ce2 pairs at 4.02 Å", "energy_meV_per_magnetic_atom": -98}, {"order": "spins opposed in all of the Ce1–Ce1 pairs at 3.07 Å, none of the Ce2–Ce2 pairs at 3.43 Å, none at 3.79 Å and half of the Ce1–Ce2 pairs at 4.02 Å", "energy_meV_per_magnetic_atom": -84}, {"order": "spins opposed in none of the Ce1–Ce1 pairs at 3.07 Å, none of the Ce2–Ce2 pairs at 3.43 Å, none at 3.79 Å and all of the Ce1–Ce2 pairs at 4.02 Å", "energy_meV_per_magnetic_atom": 0}]}, "ground_state": {"method": "r²SCAN", "program": "dft", "energy_above_hull_meV_per_atom": 0}, "notes_on_the_results": {"notes": ["By their coarse meshes of k-points, the list's energies can be several meV off.", "Learned potentials relaxed some other structures of this formula and put them higher, and DFT didn't calculate them, so one may still be lower.", "This is the lowest state found from 77 collinear starts. The list's distances and energies, per Ce, are from rougher runs with fewer k-points, on the structure relaxed from parallel spins. With the two compared states relaxed and with the full k-points, the best other state (spins opposed in none of the Ce1–Ce1 pairs at 3.07 Å, half of Ce2–Ce2 at 3.43 Å, half at 3.79 Å and 3/4 of Ce1–Ce2 at 4.02 Å) lies 35 meV per Ce higher. The list leaves out further states, from −96 up."]}}